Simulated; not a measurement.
{"formula": "Y5Pd2Te2", "space_group": "Cmce", "property": "relaxed structure and formation energy", "method": {"name": "r²SCAN+rVV10", "program": "dft"}, "notes": ["A learned potential took the relaxation's first steps, and DFT finished it. No distortion of lower symmetry was looked for, except any that an order of spins or orbitals brings, so the crystal may be unstable against one.", "The values with spin–orbit coupling rest on a further run, with no atom moved. All the others leave it out.", "The hull is built from a list of measured and predicted phases of these elements, in the same method. Most of those were relaxed by a learned potential and then loosely by DFT, which in a few left the potential's cell as it was.", "In our tests the cohesive energies of 22 transition metals missed by 0.4 eV per atom on average, and a compound carries its elements' errors in proportion.", "The states at the Fermi level are averaged over about 0.1 eV.", "A label such as Y1 counts that element's sites, in the structure's order.", "Our list of phases has no other structure of this formula, so none was compared."], "caution": "Some of these results are doubtful; see the notes after them.", "structure": {"cell": {"a": 15.567, "b": 7.802, "c": 7.744}, "sites": [["Y", "4a", 0, 0, 0], ["Y", "16g", 0.1228, 0.1603, 0.3415], ["Pd", "8f", 0, 0.1363, 0.6349], ["Te", "8d", 0.2068, 0, 0]], "relaxed_in": "r²SCAN+rVV10", "before_relaxation": {"source": "a calculated one from the Alexandria database", "space_group": "Cmce", "cell": {"a": 15.672, "b": 7.843, "c": 7.802}, "sites": [["Y", "4a", 0, 0, 0], ["Y", "16g", 0.1235, 0.1603, 0.3407], ["Pd", "8f", 0, 0.1363, 0.6333], ["Te", "8d", 0.2067, 0, 0]]}}, "values": {"formation_energy_eV_per_atom": -1.098, "energy_above_hull_meV_per_atom": 21, "cohesive_energy_eV_per_atom": 5.06, "band_gap_eV": 0.0, "states_at_fermi_level_per_eV_per_atom": 0.84, "unenhanced_sommerfeld_coefficient_mJ_per_K2_per_mol_of_atoms": 1.97, "density_g_per_cm3": 6.44, "volume_Å3_per_atom": 26.13, "magnetic_order": "none", "kind_of_order_is_decided_in_this_method": false, "formation_energy_with_spin_orbit_eV_per_atom": -1.094, "band_gap_with_spin_orbit_eV": 0.0, "states_at_fermi_level_with_spin_orbit_per_eV_per_atom": 0.84, "dimensions_of_bonding": 3, "is_polar": false, "nearest_neighbours_Å": {"Y–Pd": 2.96, "Y–Te": 3.18}, "neighbours": {"Y1": "4 Pd at 3.02 Å, 2 Te at 3.22 Å and 8 Y at 3.49 Å", "Y2": "3 Pd (1 at 2.96, 1 at 2.98 and 1 at 3.01 Å), 3 Te (1 at 3.18 and 2 at 3.20 Å) and 3 Y (2 at 3.49 and 1 at 3.50 Å)", "Pd": "8 Y at 2.96 to 3.02 Å and 1 Pd at 2.98 Å", "Te": "7 Y (2 at 3.18, 4 at 3.20 and 1 at 3.22 Å)"}, "lowest_mixture_of_other_formulas": [{"formula": "Y7Pd2Te2", "space_group": "Imm2", "share_of_atoms": 0.407, "formation_energy_eV_per_atom": -0.941, "structure_is_by_analogy": true}, {"formula": "YPd", "space_group": "Cmcm", "share_of_atoms": 0.296, "formation_energy_eV_per_atom": -0.905, "structure_is_from": "the Materials Project"}, {"formula": "YTe", "space_group": "P6_3/mmc", "share_of_atoms": 0.296, "formation_energy_eV_per_atom": -1.578, "structure_is_by_analogy": true}], "energy_above_that_mixture_meV_per_atom": 21}, "notes_on_the_results": {"notes": ["Through its 2 Te, Y1 shares corners with 12 Y (Y–Te–Y 66 to 147°). Through its 3 Te, Y2 shares edges with 2 Y, and corners with 14 Y (Y–Te–Y 66 to 147°). That count leaves out Pd.", "The formation energy is relative to hcp Y (ferromagnetic in r²SCAN+rVV10, unlike the real metal; the moments lower that metal by about 40 meV per Y atom), fcc Pd (ferromagnetic in r²SCAN+rVV10, unlike the real metal; the moments lower that metal by about 10 meV per Pd atom) and trigonal Te.", "The YTe in the mixture lies 35 meV per atom below a measured form, which is in space group Fm-3m (COD 9008769).", "The relaxed crystal is itself among the listed phases, one from Alexandria.", "The magnetic order is undecided, since the lowest states are too close to rank with confidence. One of them has a net moment of 0.3 μB per formula unit, and the values are for another.", "No state is clearly lower than this one, of those found from eight collinear starts. With the full k-points, and relaxed only where that promised a gain, this state lies 0.6 meV per magnetic atom above parallel spins. That is so slight that the simpler state is shown by convention. The atoms that count as magnetic here are 1/5 of the Y."], "on_the_method": {"known_error": "On compounds with a large volume per atom in our tests, it missed measured formation enthalpies by 0.06 eV per atom and volumes by 1.7% on average. Its competing phases and elements may have used any of our builds. Put on one zero, their energies agreed within 0.13 meV per atom in nine of ten, but about one magnetic run in fifty ended in another state."}}, "run_times": {"relaxation_and_ground_state": ["The learned potential PET-MAD, first guess at the structure, which DFT may not use (18 atoms): 16 s on 4 vCPUs (AMD EPYC).", "r²SCAN+rVV10 single point (18 atoms, 16 k-points, spin-polarised): 41 s on 4 vCPUs (AMD EPYC).", "r²SCAN+rVV10 single point, 19 runs: from 10 s (18 atoms, 90 k-points, light settings) to 50 s (18 atoms, 200 k-points, spin-polarised) on 16 vCPUs (AMD EPYC), summing to 8.9 min.", "r²SCAN+rVV10 relaxation (18 atoms, 90 k-points, 5 steps): 23 s on 16 vCPUs (AMD EPYC).", "r²SCAN+rVV10 single point with band energies (18 atoms, 90 k-points, bands at 95 k-points): 24 s on 16 vCPUs (AMD EPYC).", "r²SCAN+rVV10 single point with density of states (18 atoms, 48 k-points, 384-point k-mesh for the density of states): 16 s on 16 vCPUs (AMD EPYC).", "r²SCAN+rVV10+SOC single point with density of states (18 atoms, 48 k-points, 384-point k-mesh for the density of states): 54 s on 16 vCPUs (AMD EPYC).", "Together these used 3.0 vCPU-hours."]}}